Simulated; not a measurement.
{"formula": "Hf3AuC", "space_group": "Cmcm", "property": "optical response and colour of a metal", "method": {"name": "r²SCAN", "program": "dft", "known_error": "In our tests on 21 metals, its reflectance near 633 nm missed the measured one by 4 percentage points in the median, but by 19 to 28 in copper, TiN and AuAl₂, and in an earlier test by 38 in VN."}, "notes": ["The spectrum is that of independent particles, without local fields or spin–orbit coupling. The free electrons' damping isn't calculated, but taken as 0.1 eV. The transitions between bands are smeared by 0.1 eV, and their lifetimes, which would smooth peaks and dips, are left out.", "A reflectance is a flat surface's at normal incidence, and the colour is that of its mirror reflection in daylight. They and ε are means over polarisations. The film is free-standing and has that mean ε, and the sunlight is AM1.5G. The sphere is far smaller than the wavelength, and a value for a range is a mean over photon energy.", "r²SCAN puts the filled d bands of Au too high, so any transitions from them begin too low, in a true metal by some tenths of an eV.", "The lowest plasmon is taken as the first energy at which ε₁ rises through zero with an ε₂ under 2, or under 5 if that zero is sharp. The strongest peak of energy loss can lie far higher. Over 8 eV ε₁ often grazes zero, so the plasmon can be many eV wide, and another zero could have counted. Its energy hasn't been tested against measurement."], "structure": {"cell": {"a": 3.346, "b": 11.616, "c": 8.952}, "sites": [["Hf", "4c", 0, 0.0491, 0.25], ["Hf", "8f", 0, 0.3735, 0.0526], ["Au", "4c", 0, 0.748, 0.25], ["C", "4a", 0, 0, 0]], "relaxed_in": "r²SCAN", "starting_structure": "a calculated one from the Open Quantum Materials Database"}, "values": {"unscreened_plasma_energy_of_free_electrons_eV": 3.08, "least_unscreened_plasma_energy_over_polarisations_eV": 2.09, "polarisation_of_plasmon_and_onset": "along a", "lowest_plasmon_eV": 16.1, "interband_onset_eV": null, "reflectance_percent": {"450 nm": 41, "550 nm": 50, "633 nm": 54, "650 nm": 54}, "permittivity_at_633_nm": {"ε1": -1.5, "ε2": 18}, "interband_ε2": {"0.5 eV": 45, "0.75 eV": 40, "1 eV": 27, "1.25 eV": 27, "1.5 eV": 24, "2 eV": 17, "3 eV": 7.7, "5 eV": 7.2}, "plasmonic_quality_−ε1/ε2_at_633_nm": 0.08, "colour_CIELAB": {"L*": 76, "a*": 0, "b*": 11, "C*": 11}, "sunlight_absorbed_by_an_opaque_piece_percent": 47, "daylight_through_a_10_nm_film_percent": 31, "width_of_hyperbolic_range_eV": 0.0, "absorption_of_a_small_sphere_in_water_um2_per_um3": {"400 to 700 nm": 20, "700 to 1350 nm": 5.4}, "mean_interband_ε2_from_800_to_2500_nm": 32}, "ground_state": {"method": "r²SCAN", "program": "dft", "energy_above_hull_meV_per_atom": 0, "magnetic_order": "none"}, "notes_on_the_results": {"notes": ["The free electrons' plasma energy is 3.08 eV (3.8 along a, 2.1 along b and 3.1 along c). The plasmon is given for light polarised along a, where the crystal conducts best. That polarisation's ε₁ first rises through zero at 2.49 eV, but with an ε₂ of 7.9 that is too damped to count as a plasmon. The lowest zero that is sharp, or has little loss, is the plasmon at 16.10 eV.", "Up to 8 eV, the mean ε₂ of the transitions between bands has a local peak of 9.1 at 7.1 eV. For light polarised along a, the ε₂ of the transitions between bands is already over 1 at 0.3 eV, the lowest energy that is looked at, so no onset is given. A clear window, in which it stays under 1 just above the plasmon, is looked for only where the plasmon lies under 5 eV.", "At 633 nm, by axis, ε is −4.2 + 16i along a, −1.2 + 20i along b and 0.81 + 18i along c. Depending on the polarisation, it reflects 56% along a, 55% along b and 51% along c, a contrast of 5 points.", "Between 0.5 and 5 eV, a small sphere of it in water absorbs with its most prominent peak at 2.88 eV, where its cross-section for each volume is 30 μm² per μm³ and ε is −0.73 + 8.0i for the polarisation that absorbs most. By 5 eV that cross-section has risen further, to 45. The sphere's plasmon needs ε₁ near −3.5 and a small ε₂.", "From 0.3 eV, the lowest energy that is looked at, to 2.05 eV, ε₁ is negative for one polarisation and positive for another, and that is the widest of several such stretches. But to count as hyperbolic it has to be larger in size than ε₂ in both, and no such range is 0.05 eV wide. Within that stretch it comes nearest at 0.39 eV, where ε is −33 + 73i along a, 19 + 41i along b and −25 + 51i along c."]}, "run_times": {"this_property": ["r²SCAN single point with independent-particle optics (10 atoms, 432 k-points, 216-point k-mesh for the optics, 186 bands, k·p interpolation between the k-points): 2.5 min on 4 vCPUs (AMD EPYC)."]}}